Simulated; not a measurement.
{"formula": "LaSc7", "space_group": "Fm-3m", "property": "relaxed structure and formation energy", "method": {"name": "r²SCAN", "program": "dft", "known_error": "On alloys and other crystals with few anions or none in our tests, it missed measured formation enthalpies by 0.05 eV per atom and volumes by 1.5% on average. Its competing phases and elements may have used any of our builds. Put on one zero, their energies agreed within 0.13 meV per atom in nine of ten, but about one magnetic run in fifty ended in another state."}, "notes": ["A learned potential took the relaxation's first steps, and DFT finished it. No distortion of lower symmetry was looked for, except any that an order of spins or orbitals brings, so the crystal may be unstable against one.", "The hull is built from a list of measured and predicted phases of these elements, in the same method. Most of those were relaxed by a learned potential and then loosely by DFT, which in a few left the potential's cell as it was.", "In our tests the cohesive energies of 22 transition metals missed by 0.4 eV per atom on average, and a compound carries its elements' errors in proportion.", "The states at the Fermi level are averaged over about 0.1 eV.", "A label such as Sc1 counts that element's sites, in the structure's order.", "The formation energy is relative to double hcp La and hcp Sc (ferromagnetic in r²SCAN, unlike the real metal; the moments lower that metal by about 40 meV per Sc atom).", "Our list of phases has no other structure of this formula, so none was compared."], "caution": "Some of these results are doubtful; see the notes after them.", "values": {"formation_energy_eV_per_atom": 0.101, "energy_above_hull_meV_per_atom": 101, "cohesive_energy_eV_per_atom": 3.91, "band_gap_eV": 0.0, "states_at_fermi_level_per_eV_per_atom": 1.44, "unenhanced_sommerfeld_coefficient_mJ_per_K2_per_mol_of_atoms": 3.4, "density_g_per_cm3": 3.59, "volume_Å3_per_atom": 26.2, "magnetic_order": "antiferromagnetic", "kind_of_order_is_decided_in_this_method": true, "net_moment_μB_per_formula_unit": 0.0, "dimensions_of_bonding": 3, "is_polar": false, "nearest_neighbours_Å": {"La–Sc": 3.33, "Sc–Sc": 3.33}, "neighbours": {"La": "12 Sc at 3.33 Å [cuboctahedron]", "Sc1": "12 Sc at 3.33 Å [cuboctahedron]", "Sc2": "2 La at 3.33 Å and 10 Sc at 3.33 Å [cuboctahedron]"}, "lowest_mixture_of_other_formulas": [{"formula": "Sc", "share_of_atoms": 0.875}, {"formula": "La", "share_of_atoms": 0.125}], "energy_above_that_mixture_meV_per_atom": 101}, "structure": {"cell": {"a": 9.43}, "sites": [["La", "4a", 0, 0, 0], ["Sc", "4b", 0.5, 0.5, 0.5], ["Sc", "24d", 0, 0.25, 0.25]], "relaxed_in": "r²SCAN", "before_relaxation": {"source": "a calculated one from the Alexandria database", "space_group": "Fm-3m", "cell": {"a": 9.366}, "sites": [["La", "4a", 0, 0, 0], ["Sc", "4b", 0.5, 0.5, 0.5], ["Sc", "24d", 0, 0.25, 0.25]]}}, "notes_on_the_results": {"notes": ["DFT often gives a metal weak moments that the real one lacks, so this one's may not be real.", "In its magnetic order, a distortion strains the crystal by up to 1.3%, which is averaged out in the structure that is given."]}, "run_times": {"relaxation_and_ground_state": ["The learned potential PET-MAD, first guess at the structure, which DFT may not use (8 atoms): 18 s on 4 vCPUs (AMD EPYC).", "r²SCAN single point, 10 runs (8 atoms): from 5 s (6×6×6 k-mesh, light settings) to 30 s (6×6×6 k-mesh, spin-polarised, light settings) on 4 vCPUs, summing to 3.2 min.", "r²SCAN single point, 9 runs (spin-polarised): from 11 s (16 atoms, 108 k-points, light settings) to 37 s (16 atoms, 216 k-points) on 16 vCPUs (AMD EPYC), summing to 3.4 min.", "r²SCAN relaxation, 2 runs (spin-polarised, 4 steps): 14 s (8 atoms, 6×6×6 k-mesh) and 30 s (16 atoms, 96 k-points) on 16 vCPUs (AMD EPYC).", "r²SCAN single point with band energies (16 atoms, 216 k-points, bands at 78 k-points, spin-polarised): 56 s on 16 vCPUs (AMD EPYC).", "Together these used 95 vCPU-minutes."]}}